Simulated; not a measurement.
{"formula": "ScNiGe", "space_group": "Pnma", "property": "phonon spectrum", "method": {"name": "harmonic phonons by finite displacements in r²SCAN", "program": "The DFT code for the forces and phonopy 4.13 for the interpolation, with our own scripts for the force constants and sums", "known_error": "In our tests on crystals that r²SCAN makes metals without moments, the entropy at 298 K was typically 2% from the measured one and at worst 13% too low (13 crystals), the highest optical frequency at Γ, without any longitudinal shift, typically 4% and at worst 14% (14), and the zone's boundary wasn't tested."}, "notes": ["The force constants are from frozen waves at 10 distinct wavevectors, on a superlattice that is at least 12 Å across.", "The electrons are smeared by 0.15 eV, which weakens any anomaly that comes from the Fermi surface.", "The sums over the modes are given whether or not the crystal survives to each temperature, and leave out anharmonicity, thermal expansion and the electrons' part.", "The k-points can move a metal's low modes far: in our tests a denser mesh raised one by half in one metal, and made a large imaginary one real in another.", "An instability that the Fermi surface causes between the calculated wavevectors could be missed, as could a weak one to a uniform strain.", "The Debye temperature is that of a Debye spectrum with the same mean frequency, and can lie far from the usual one, which rests on the sound waves.", "The dispersion's lines are in the reciprocal axes of the conventional cell, and run from Γ up to the wave that doubles the primitive cell. A point with * is interpolated, which is least sure for the lowest branches, and can make a real mode imaginary.", "Wavevectors q are in the reciprocal axes of the conventional cell."], "caution": "The crystal's structure or ground state is in some doubt; see the notes after the results.", "values": {"has_imaginary_modes": false, "highest_frequency_cm-1": 293, "optical_frequencies_at_gamma_cm-1": [94, 111, 114, 117, 119, 123, 126, 132, 143, 146, 160, 176, 183, 189, 190, 194, 199, 201, 205, 213, 215, 215, 226, 227, 243, 245, 250, 263, 265, 266, 270, 271, 289], "frequencies_at_zone_boundary_cm-1": {"q = (0, 0, 1/2)": [70, 70, 79, 79, 121, 121, 123, 123, 128, 128, 139, 139, 149, 149, 161, 161, 187, 187, 189, 189, 206, 206, 214, 214, 225, 225, 235, 235, 247, 247, 263, 263, 271, 271, 281, 281], "q = (1/2, 0, 0)": [71, 71, 72, 72, 105, 105, 119, 119, 121, 121, 142, 142, 165, 165, 175, 175, 193, 193, 198, 198, 207, 207, 212, 212, 233, 233, 236, 236, 247, 247, 250, 250, 266, 266, 280, 280], "q = (0, 1/2, 1/2)": [82, 82, 102, 102, 120, 120, 123, 123, 140, 140, 142, 142, 168, 168, 172, 172, 183, 183, 186, 186, 201, 201, 216, 216, 224, 224, 233, 233, 240, 240, 254, 254, 266, 266, 293, 293], "q = (0, 1/2, 0)": [84, 84, 106, 106, 120, 120, 132, 132, 140, 140, 150, 150, 155, 155, 168, 168, 184, 184, 187, 187, 206, 206, 211, 211, 215, 215, 234, 234, 244, 244, 258, 258, 267, 267, 292, 292], "q = (1/2, 0, 1/2)": [94, 94, 94, 94, 95, 95, 105, 105, 129, 129, 150, 150, 158, 158, 163, 163, 190, 190, 196, 196, 205, 205, 215, 215, 224, 224, 236, 236, 251, 251, 253, 253, 268, 268, 278, 278], "q = (1/2, 1/2, 1/2)": [104, 104, 104, 104, 115, 115, 115, 115, 143, 143, 143, 143, 171, 171, 171, 171, 179, 179, 179, 179, 208, 208, 208, 208, 229, 229, 229, 229, 252, 252, 252, 252, 274, 274, 274, 274], "q = (1/2, 1/2, 0)": [107, 107, 107, 107, 119, 119, 119, 119, 145, 145, 145, 145, 170, 170, 170, 170, 190, 190, 190, 190, 208, 208, 208, 208, 218, 218, 218, 218, 255, 255, 255, 255, 274, 274, 274, 274]}, "dispersion_cm-1": {"(ζ, 0, 0)": {"ζ = 0": [0, 0, 0, 94, 111, 114, 117, 119, 123, 126, 132, 143, 146, 160, 176, 183, 189, 190, 194, 199, 201, 205, 213, 215, 215, 226, 227, 243, 245, 250, 263, 265, 266, 270, 271, 289], "ζ = 1/4*": [38, 38, 71, 88, 99, 109, 115, 115, 123, 129, 140, 145, 149, 165, 178, 182, 188, 191, 197, 200, 200, 209, 212, 213, 218, 229, 232, 241, 245, 249, 257, 263, 265, 269, 271, 286], "ζ = 1/2": [71, 71, 72, 72, 105, 105, 119, 119, 121, 121, 142, 142, 165, 165, 175, 175, 193, 193, 198, 198, 207, 207, 212, 212, 233, 233, 236, 236, 247, 247, 250, 250, 266, 266, 280, 280]}, "(0, ζ, 0)": {"ζ = 0": [0, 0, 0, 94, 111, 114, 117, 119, 123, 126, 132, 143, 146, 160, 176, 183, 189, 190, 194, 199, 201, 205, 213, 215, 215, 226, 227, 243, 245, 250, 263, 265, 266, 270, 271, 289], "ζ = 1/4*": [55, 72, 94, 118, 119, 120, 120, 124, 132, 137, 143, 147, 151, 152, 164, 166, 175, 183, 184, 198, 198, 199, 213, 219, 226, 231, 234, 239, 247, 249, 251, 253, 265, 278, 285, 287], "ζ = 1/2": [84, 84, 106, 106, 120, 120, 132, 132, 140, 140, 150, 150, 155, 155, 168, 168, 184, 184, 187, 187, 206, 206, 211, 211, 215, 215, 234, 234, 244, 244, 258, 258, 267, 267, 292, 292]}, "(0, 0, ζ)": {"ζ = 0": [0, 0, 0, 94, 111, 114, 117, 119, 123, 126, 132, 143, 146, 160, 176, 183, 189, 190, 194, 199, 201, 205, 213, 215, 215, 226, 227, 243, 245, 250, 263, 265, 266, 270, 271, 289], "ζ = 1/4*": [37, 43, 69, 92, 104, 115, 120, 122, 124, 128, 133, 140, 152, 159, 168, 181, 181, 189, 191, 195, 205, 208, 210, 212, 216, 226, 237, 240, 242, 250, 263, 264, 268, 271, 274, 287], "ζ = 1/2": [70, 70, 79, 79, 121, 121, 123, 123, 128, 128, 139, 139, 149, 149, 161, 161, 187, 187, 189, 189, 206, 206, 214, 214, 225, 225, 235, 235, 247, 247, 263, 263, 271, 271, 281, 281]}}, "density_of_states": {"bin_width_cm-1": 20, "percent_of_modes": [0, 0, 1, 2, 6, 10, 9, 10, 9, 11, 12, 10, 10, 8, 4]}, "mean_frequency_cm-1": 185, "mean_frequency_by_element_cm-1": {"Sc": 201, "Ni": 170, "Ge": 182}, "debye_temperature_of_the_mean_frequency_K": 354, "widest_gap_cm-1": 0, "zero_point_energy_meV_per_atom": 34.3, "vibrational_free_energy_meV_per_atom": {"50 K": 34, "100 K": 31, "200 K": 16, "298 K": -11, "600 K": -135, "1000 K": -358}, "vibrational_entropy_J_per_K_mol_atoms": {"50 K": 2.0, "100 K": 8.6, "200 K": 21.3, "298 K": 30.3, "600 K": 47.1, "1000 K": 59.7}, "isochoric_heat_capacity_J_per_K_mol_atoms": {"50 K": 5.2, "100 K": 14.4, "200 K": 21.4, "298 K": 23.2, "600 K": 24.5, "1000 K": 24.8}, "isochoric_specific_heat_at_298_K_J_per_g_K": 0.395, "mean_on_site_force_constant_N_per_m": {"Sc": 113, "Ni": 112, "Ge": 162}, "rms_displacement_along_one_axis_at_298_K_Å": {"Sc": 0.077, "Ni": 0.083, "Ge": 0.073}, "rms_displacement_along_one_axis_at_0_K_Å": {"Sc": 0.045, "Ni": 0.044, "Ge": 0.039}, "rms_displacement_by_axis_at_298_K_Å": {"Sc": {"a": 0.073, "b": 0.08, "c": 0.078}, "Ni": {"a": 0.097, "b": 0.075, "c": 0.075}, "Ge": {"a": 0.081, "b": 0.066, "c": 0.072}}}, "structure": {"cell": {"a": 6.464, "b": 4.064, "c": 7.034}, "sites": [["Sc", "4c", 0.0063, 0.25, 0.2078], ["Ni", "4c", 0.3126, 0.25, 0.9207], ["Ge", "4c", 0.2044, 0.25, 0.5927]], "relaxed_in": "r²SCAN", "starting_structure": "a calculated one from the Materials Project"}, "ground_state": {"method": "r²SCAN", "program": "dft", "energy_above_hull_meV_per_atom": 0, "magnetic_order": "none"}, "notes_on_the_results": {"notes": ["The zone's boundary is listed only where a wave doubles the cell. The softest mode there has 43% of its kinetic energy on Ge, 40% on Ni and 17% on Sc, and moves the atoms mostly along a.", "The spectrum has no gap wider than 6 cm⁻¹.", "The remaining notes are on the crystal's structure and ground state.", "Learned potentials relaxed some other structures of this formula and put them higher, and DFT didn't calculate them, so one may still be lower."]}, "run_times": {"this_property": ["r²SCAN single point, 69 runs: from 19 s (12 atoms, 512 k-points) to 8.5 min (48 atoms, 128 k-points) on 16 vCPUs, summing to 2.7 h.", "phonopy, phonon spectrum and thermal properties from given force constants (12 atoms): 2 s on 4 vCPUs (Intel Xeon).", "phonopy, phonon density of states from given force constants (12 atoms): 1 s on 4 vCPUs (Intel Xeon).", "phonopy, phonon dispersion from given force constants (12 atoms): 1 s on 4 vCPUs (Intel Xeon).", "Together these used 44 vCPU-hours."]}}